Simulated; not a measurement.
{"formula": "MgTa2N4", "space_group": "Cmcm", "property": "elastic stiffness", "method": {"name": "r²SCAN, from the stresses under strains of about 1% with the atoms relaxed, at 0 K", "program": "dft", "known_error": "In our tests of r²SCAN on semiconductors and insulators without moments, the bulk modulus was typically 6% from the measured one (167 crystals), and the shear modulus 4%, mostly too high (57)."}, "notes": ["The constants are the independent ones, in Voigt's notation, with x along a and y in the plane of a and b.", "The first three moduli are a polycrystal's, as Hill's means of Reuss's and Voigt's bounds, and they give the sound speeds and the Debye temperature. The hydrostatic bulk modulus is a single crystal's, in the limit of zero pressure. The minimum conductivity is Cahill's estimate of what vibrations alone would carry in the same solid fully disordered, at high temperature, and isn't the crystal's.", "An elastically stable crystal can still have unstable vibrations.", "The values leave out spin–orbit coupling."], "caution": "Some of these results are doubtful; see the notes after them.", "values": {"bulk_modulus_GPa": 218, "shear_modulus_GPa": 93.4, "young_modulus_GPa": 245, "poisson_ratio": 0.31, "elastically_stable": true, "elastic_constants_GPa": {"C11": 595, "C12": 77.4, "C13": 85.9, "C22": 415, "C23": 148, "C33": 350, "C44": 130, "C55": 62.8, "C66": 30.7}, "density_g_per_cm3": 9.45, "hydrostatic_bulk_modulus_GPa": 216, "bulk_modulus_bounds_GPa": [216, 220], "shear_modulus_bounds_GPa": [72.2, 115], "universal_anisotropy_index": 3.0, "bulk_over_shear_modulus": 2.34, "young_moduli_along_x_y_z_GPa": [569, 350, 291], "linear_compressibilities_along_x_y_z_per_TPa": [1.21, 1.49, 1.93], "longitudinal_sound_speed_km_per_s": 6.02, "transverse_sound_speed_km_per_s": 3.14, "mean_sound_speed_km_per_s": 3.52, "debye_temperature_K": 469, "minimum_lattice_thermal_conductivity_W_per_m_K": 1.4}, "structure": {"cell": {"a": 3.017, "b": 9.892, "c": 10.418}, "sites": [["Mg", "4c", 0, 0.1127, 0.25], ["Ta", "8f", 0, 0.3682, 0.0811], ["N", "4a", 0, 0, 0], ["N", "4c", 0, 0.4583, 0.25], ["N", "8f", 0, 0.2631, 0.6142]], "relaxed_in": "r²SCAN", "starting_structure": "a calculated one from the Alexandria database"}, "ground_state": {"method": "r²SCAN", "program": "dft", "energy_above_hull_meV_per_atom": 89, "magnetic_order": "none"}, "notes_on_the_results": {"notes": ["The crystal is so anisotropic that its polycrystal's shear modulus, and what follows from that, is only a rough guide.", "The remaining notes are on the crystal's structure and ground state.", "At its size, the gap in r²SCAN is typically 20 to 40% too narrow, by our tests, and can be under half the real one."]}, "run_times": {"this_property": ["r²SCAN relaxation in a fixed cell for the elastic constants, 7 runs (14 atoms, 324 k-points): from 10 s (1 step) to 28 s (7 steps) on 16 vCPUs (AMD EPYC), summing to 2.5 min.", "r²SCAN single point for the elastic constants (14 atoms, 324 k-points): 16 s on 4 vCPUs (AMD EPYC).", "Together these used 42 vCPU-minutes."]}}